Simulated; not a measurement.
{"formula": "Tl3CrU2S6", "space_group": "C2/m", "property": "magnetic ground state among collinear orders", "method": {"name": "r²SCAN+rVV10", "program": "dft", "known_error": "On compounds of Ce, Yb and the actinides in our tests, it told rightly whether a magnet has a net moment or is an antiferromagnet in 29 of 41, and gave moments to 30 of 43 that have no magnetic order. Its competing phases and elements may have used any of our builds. Put on one zero, their energies agreed within 0.13 meV per atom in nine of ten, but about one magnetic run in fifty ended in another state."}, "notes": ["The moments are spins alone, and a site's is that within a sphere whose radius is about 0.4 of its atom's shortest bond.", "A label such as S1 counts that element's sites, in the structure's order.", "The values with spin–orbit coupling rest on a further run, with no atom moved and the spins started along c. All the others leave it out. A small change in an actinide's spin doesn't show that the coupling matters little.", "The polarisation is averaged over about 0.1 eV.", "A partly filled 5f shell has several states in r²SCAN, and a calculation can end in one that is up to 0.1 eV per atom above the lowest, with another gap and another ranking of the magnetic orders.", "The moments on uranium are the spins alone, without the orbital moment, which opposes the spin and is usually as large or larger. The real moments on uranium, and their order, may be quite different, or they may vanish.", "Without a U, r²SCAN+rVV10 can turn an insulating sulfide or selenide with moments into a metal, as r²SCAN did GaV₄S₈ in our tests, though most such metals had no gap in HSE06 either.", "r²SCAN+rVV10 can give a metal moments that are too large, or that the real one lacks, and can choose the wrong order."], "caution": "Some of these results are doubtful; see the notes after them.", "values": {"magnetic_order": "ferromagnetic", "kind_of_order_is_decided_in_this_method": false, "net_moment_μB_per_formula_unit": 9.0, "magnetisation_T": 0.35, "site_moments_μB": {"Cr": 3.45, "U": 2.21, "S1": -0.05, "S2": -0.05}, "spin_polarisation_at_fermi_level_percent": 100, "whole_band_gap_of_the_insulating_spin_eV": 1.95, "with_spin_orbit": {"sizes_of_spin_moments_μB": {"Cr": 3.47, "U": 2.05}, "net_spin_moment_μB_per_formula_unit": 8.74}, "without_it_on_the_same_k_points": {"sizes_of_spin_moments_μB": {"Cr": 3.45, "U": 2.21}, "net_spin_moment_μB_per_formula_unit": 9.0}, "list_of_orders": [{"order": "parallel spins", "energy_meV_per_magnetic_atom": 0}, {"order": "spins opposed in none of the Cr–U pairs at 3.90 Å, none at 3.97 Å and half of the Cr–Cr pairs at 7.82 Å", "energy_meV_per_magnetic_atom": 1.4}, {"order": "spins opposed in none of the Cr–U pairs at 3.90 Å, none at 3.97 Å and all of the Cr–Cr pairs at 7.82 Å", "energy_meV_per_magnetic_atom": 3.3}, {"order": "spins opposed in all of the Cr–U pairs at 3.90 Å, all at 3.97 Å and all of the Cr–Cr pairs at 7.82 Å", "energy_meV_per_magnetic_atom": 29}, {"order": "Cr opposed to U (spins opposed in all of the Cr–U pairs at 3.90 Å, all at 3.97 Å and none of the Cr–Cr pairs at 7.82 Å)", "energy_meV_per_magnetic_atom": 50}]}, "structure": {"cell": {"a": 6.73, "b": 11.888, "c": 7.823, "beta": 106.34}, "sites": [["Tl", "2a", 0, 0, 0], ["Tl", "4g", 0, 0.3323, 0], ["Cr", "2d", 0, 0.5, 0.5], ["U", "4h", 0, 0.1662, 0.5], ["S", "4i", 0.2544, 0, 0.6885], ["S", "8j", 0.2276, 0.3382, 0.6982]], "relaxed_in": "r²SCAN+rVV10", "starting_structure": "a calculated one from the Alexandria database"}, "ground_state": {"method": "r²SCAN+rVV10", "program": "dft", "energy_above_hull_meV_per_atom": 72}, "notes_on_the_results": {"notes": ["By their coarse meshes of k-points, the list's energies can be several meV off.", "Started from a learned potential's guess instead, DFT relaxes the crystal into another form, with space group C2/m and 25.07 Å³ per atom, which is 6 meV per atom lower, and which the energy above the hull doesn't count. That form is ferromagnetic, with moments of up to 3.43 μB within atomic spheres.", "The magnetic order is undecided, since the lowest states are too close to rank with confidence. One of them has opposed spins and no net moment, and the values are for another.", "This is the lowest state found from 14 collinear starts. The list's distances and energies, per Cr or U atom, are from rougher runs with fewer k-points, on the structure relaxed from parallel spins. With the two compared states relaxed and with the full k-points, the best other state of short period (spins opposed in none of the Cr–U pairs at 3.90 Å, none at 3.97 Å and all of Cr–Cr at 7.82 Å) lies 2.3 meV per Cr or U atom higher. An order that turns over less often, as with two layers up and two down, or unevenly, as with one spin in four, lies closer to parallel spins, at +1.1 meV per Cr or U atom with the full k-points, but isn't counted as the best other state. The list leaves out further states, from +34 up.", "It is a half-metal, with its gap in the minority spin. r²SCAN puts the filled 5f levels of uranium too high and the empty ones too low, which can close a gap, and then makes its magnetic order and spin polarisation unreliable.", "Spin–orbit coupling takes the ground state's density of states at the Fermi level from 0.21 to 0.26 per eV per atom."]}}